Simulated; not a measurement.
{"formula": "Rb2PuF6", "space_group": "P-3m1", "property": "refractive index and optical absorption", "method": {"name": "r²SCAN by independent particles, moved to HSE06's gap, without excitons, local fields, phonons or spin–orbit coupling", "program": "dft", "known_error": "We have no test on magnets, and in our tests on 54 other crystals with direct gaps over 1.2 eV, it missed the refractive index measured below the gap by 3% on average."}, "notes": ["Spin–orbit coupling, which is left out, splits a partly filled f shell, and may change the gap and this spectrum markedly.", "The onsets share the error of HSE06's gap. We have no test on such magnets, and in our tests on four magnetic dioxides of actinides HSE06 missed the measured gap by 0.3 eV on average.", "The remaining notes are on the crystal's structure and ground state.", "A partly filled 5f shell has several states in r²SCAN, and a calculation can end in one that is up to 0.1 eV per atom above the lowest, with another gap and another ranking of the magnetic orders.", "r²SCAN puts the filled 5f levels of plutonium too high and the empty ones too low, so the real gap may be much wider than r²SCAN's, as it was by 1.5 to 2 eV in our tests of three dioxides.", "r²SCAN can choose the wrong magnetic order, or give one to a crystal that really has none."], "caution": "Some of these results are doubtful; see the notes after them.", "structure": {"cell": {"a": 6.39, "c": 4.667}, "sites": [["Rb", "2d", "1/3", "2/3", 0.2916], ["Pu", "1a", 0, 0, 0], ["F", "6i", 0.1669, 0.8331, 0.7618]], "relaxed_in": "r²SCAN", "starting_structure": "a calculated one from the Open Quantum Materials Database"}, "values": {"refractive_index_at_long_wavelengths": 1.5, "electronic_permittivity": 2.24, "refractive_index_at_589_nm": 1.51, "refractive_index_at_589_nm_by_polarisation": {"across c": 1.52, "along c": 1.48}, "birefringence_at_long_wavelengths": 0.038, "birefringence_at_589_nm": 0.041, "abbe_number": 78, "onset_of_direct_absorption_at_1_per_μm_eV": 6.83, "onset_above_band_gap_eV": 2.87, "onset_of_direct_absorption_at_10_per_μm_eV": 8.04, "direct_absorption_at_589_nm_per_μm": 0, "efficiency_of_an_ideal_solar_cell_0.5_μm_thick_by_direct_absorption_percent": 0.0}, "ground_state": {"method": "r²SCAN", "program": "dft", "energy_above_hull_meV_per_atom": 43, "magnetic_order": "ferromagnetic", "kind_of_order_is_decided_in_this_method": false}, "notes_on_the_results": {"notes": ["Every transition is moved up by 2.36 eV, which makes the least direct gap 3.96 eV, as in HSE06. That is also its band gap.", "The transition across r²SCAN's least direct gap, at A, is forbidden or nearly so: its Kane energy 2|p|²/m is under 0.01 eV. No transition at that point up to 3.0 eV higher has a mean Kane energy of 1 eV.", "Direct absorption that is under 1 per μm, but can still matter in a thick piece, begins at the least direct gap of 3.96 eV.", "Some polarisation reaches 1 per μm at 4.23 eV, but from 4.30 to 6.81 eV none does, and only at 6.97 eV do they all. By axis, it is first reached at 4.25 eV across c and 6.82 eV along c. In between, the strongest absorption falls back to 0.00 per μm, at 5.56 eV.", "Up to 11 eV, the mean ε₂, smoothed by 0.1 eV, has peaks of 2.0 at 9.1 eV and 0.89 at 10.4 eV.", "The shift exceeds the gap that it corrects, so the strength of the absorption near the edge is uncertain. Where that absorption is strong, the index is uncertain too, even at long wavelengths. In a magnet one shift for all transitions is crude, and those within an ion's own shell, which colour many such crystals, are missing. Its magnetic order, with its orbitals, has less symmetry than the given structure, and so adds to any difference between polarisations. Domains, or warmth, would average that part out. With Pu, spin–orbit coupling could lower the edge by anything from almost nothing to about 1.2 eV, and no value from this spectrum is corrected for that. If p, d or f levels of Pu form a band edge, spin–orbit coupling mixes them, which can brighten a weak or forbidden transition, though not one that parity forbids, and can shrink the spread between polarisations. r²SCAN misplaces the f levels of Pu, so the transitions from or to them are unreliable.", "A weaker band lies below the main absorption, and the onset at 1 per μm may be either's.", "The remaining notes are on the crystal's structure and ground state.", "The crystal lies 43 meV per atom above another structure of this formula, one built by analogy with a form of Rb₂UF₆, in space group Cmcm.", "The ground state's moments on plutonium are the spins alone, without the orbital moments that spin–orbit coupling brings. The real moments on plutonium, and their order, may be quite different, or they may vanish.", "The magnetic order is undecided, since the lowest states are too close to rank with confidence.", "A distortion to a lower symmetry strains the crystal by up to 0.7% and shifts atoms by up to 0.04 Å, which is averaged out in the structure that is given."]}, "run_times": {"this_property": ["HSE06 single point with band energies, 2 runs (9 atoms, 50 k-points, bands at 4 k-points, spin-polarised): 2.5 min each on 16 vCPUs.", "PBEsol+U single point, 2 runs (9 atoms, 18 k-points, spin-polarised): 9 to 10 s each on 4 vCPUs (Intel Xeon).", "PBEsol+U search for the lowest filling of the orbitals (9 atoms, 18 k-points, spin-polarised, light settings): 17 s on 4 vCPUs (Intel Xeon).", "r²SCAN single point with independent-particle optics, 2 runs (9 atoms, 240 k-points, spin-polarised): 31 s (1 k-point for the optics, 27 empty bands) and 2.2 min (46 empty bands, k·p interpolation between the k-points) on 16 vCPUs.", "Together these used 2.1 vCPU-hours."]}}